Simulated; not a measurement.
{"formula": "Sc3NiAl3Si2", "space_group": "P-62m", "property": "relaxed structure and formation energy", "method": {"name": "r²SCAN", "program": "dft", "known_error": "On alloys and other crystals with few anions or none in our tests, it missed measured formation enthalpies by 0.05 eV per atom and volumes by 1.5% on average. Its competing phases and elements may have used any of our builds. Put on one zero, their energies agreed within 0.13 meV per atom in nine of ten, but about one magnetic run in fifty ended in another state."}, "notes": ["A learned potential took the relaxation's first steps, and DFT finished it. No distortion of lower symmetry was looked for, except any that an order of spins or orbitals brings, so the crystal may be unstable against one.", "The hull is built from a list of measured and predicted phases of these elements, in the same method. Most of those were relaxed by a learned potential and then loosely by DFT, which in a few left the potential's cell as it was.", "In our tests the cohesive energies of 22 transition metals missed by 0.4 eV per atom on average, and a compound carries its elements' errors in proportion.", "The states at the Fermi level are averaged over about 0.1 eV.", "The formation energy is relative to hcp Sc (ferromagnetic in r²SCAN, unlike the real metal; the moments lower that metal by about 40 meV per Sc atom), ferromagnetic fcc Ni, fcc Al and diamond Si.", "Our list of phases has no other structure of this formula, so none was compared."], "structure": {"cell": {"a": 6.565, "c": 3.96}, "sites": [["Sc", "3f", 0.4093, 0, 0], ["Ni", "1a", 0, 0, 0], ["Al", "3g", 0.763, 0, 0.5], ["Si", "2d", "1/3", "2/3", 0.5]], "relaxed_in": "r²SCAN", "before_relaxation": {"source": "a calculated one from the Open Quantum Materials Database", "space_group": "P-62m", "cell": {"a": 6.592, "c": 3.956}, "sites": [["Sc", "3f", 0.4096, 0, 0], ["Ni", "1a", 0, 0, 0], ["Al", "3g", 0.7621, 0, 0.5], ["Si", "2d", "1/3", "2/3", 0.5]]}}, "values": {"formation_energy_eV_per_atom": -0.77, "energy_above_hull_meV_per_atom": 0, "cohesive_energy_eV_per_atom": 4.86, "band_gap_eV": 0.0, "states_at_fermi_level_per_eV_per_atom": 0.4, "unenhanced_sommerfeld_coefficient_mJ_per_K2_per_mol_of_atoms": 0.95, "density_g_per_cm3": 3.71, "volume_Å3_per_atom": 16.43, "magnetic_order": "none", "dimensions_of_bonding": 3, "is_polar": false, "nearest_neighbours_Å": {"Ni–Al": 2.52, "Al–Si": 2.56, "Sc–Ni": 2.69}, "neighbours": {"Sc": "1 Ni at 2.69 Å, 4 Si at 2.80 Å, 6 Al (2 at 3.05 and 4 at 3.06 Å) and 4 Sc at 3.44 Å", "Ni": "6 Al at 2.52 Å and 3 Sc at 2.69 Å", "Al": "2 Ni at 2.52 Å, 2 Si at 2.56 Å, 2 Al at 2.70 Å and 6 Sc (2 at 3.05 and 4 at 3.06 Å)", "Si": "3 Al at 2.56 Å and 6 Sc at 2.80 Å"}, "shortest_distances_of_other_pairs_Å": {"Si–Si": 3.79, "Ni–Ni": 3.96}, "lowest_mixture_of_other_formulas": [{"formula": "ScSi", "space_group": "Cmcm", "share_of_atoms": 0.444, "formation_energy_eV_per_atom": -0.87, "structure_is_from": "the Materials Project"}, {"formula": "ScNiAl2", "space_group": "Cmcm", "share_of_atoms": 0.267, "formation_energy_eV_per_atom": -0.686, "structure_is_from": "the Materials Project"}, {"formula": "ScAl3", "space_group": "Pm-3m", "share_of_atoms": 0.178, "formation_energy_eV_per_atom": -0.481, "structure_is_from": "the Materials Project"}, {"formula": "Ni2Al3", "space_group": "P-3m1", "share_of_atoms": 0.111, "formation_energy_eV_per_atom": -0.64, "structure_is_from": "the Materials Project"}], "energy_above_that_mixture_meV_per_atom": -44}, "notes_on_the_results": {"notes": ["The relaxed crystal is itself among the listed phases, one from OQMD.", "No lower state came from starting with parallel or opposed spins. The first, coarse run had moments, which died in the relaxation."]}, "run_times": {"relaxation_and_ground_state": ["The learned potential PET-OMat, first guess at the structure, which DFT may not use (9 atoms): 10 s on 4 vCPUs (AMD EPYC).", "r²SCAN single point, 10 runs: from 7 s (9 atoms, 243 k-points, light settings) to 29 s (18 atoms, 135 k-points, spin-polarised, light settings) on 4 vCPUs (AMD EPYC), summing to 2.2 min.", "r²SCAN single point, 2 runs (18 atoms, spin-polarised, light settings): 18 s (180 k-points) and 20 s (162 k-points) on 16 vCPUs (AMD EPYC).", "r²SCAN relaxation, 2 runs (9 atoms, 360 k-points, spin-polarised, 4 steps): 11 to 12 s each on 16 vCPUs (AMD EPYC).", "r²SCAN single point with band energies (9 atoms, 360 k-points, bands at 144 k-points): 22 s on 4 vCPUs (AMD EPYC).", "Together these used 27 vCPU-minutes."]}}